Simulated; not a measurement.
{"formula": "Dy2O2(CN2)", "space_group": "P-3m1", "property": "refractive index and optical absorption", "method": {"name": "r²SCAN by independent particles, moved to HSE06's gap, without excitons, local fields, phonons or spin–orbit coupling", "program": "our DFT code"}, "notes": ["Local fields, which are strong in a molecule or a molecular ion, would lower the index most along its bonds, and can halve the birefringence, though they hardly changed a carbonate's. The 4f electrons of Dy are held in the core, so every transition from or to them is missing, and the real crystal can absorb light below these onsets.", "The remaining notes are on the crystal's structure and ground state.", "Dy is calculated as trivalent, with its 4f electrons held in the core, so their moment and levels are left out. Its PAW file is pslibrary's, regenerated with an added f projector that was set by agreement with VASP.", "The gap in r²SCAN is usually too narrow, but the 4f levels that are left out, above all Pr's and Tb's, can really lie inside a wide gap, and make the real one narrower still."], "structure": {"cell": {"a": 3.705, "c": 8.156}, "sites": [["Dy", "2d", "1/3", "2/3", 0.3229], ["C", "1a", 0, 0, 0], ["O", "2d", "1/3", "2/3", 0.6026], ["N", "2c", 0, 0, 0.1504]], "relaxed_in": "r²SCAN", "starting_structure": "a calculated one from the Materials Project"}, "values": {"refractive_index_at_long_wavelengths": 1.95, "electronic_permittivity": 3.81, "refractive_index_at_589_nm": 1.99, "refractive_index_at_589_nm_by_polarisation": {"across c": 1.86, "along c": 2.22}, "birefringence_at_long_wavelengths": 0.324, "birefringence_at_589_nm": 0.353, "abbe_number": 38, "onset_of_direct_absorption_at_1_per_μm_eV": 5.97, "onset_above_band_gap_eV": 0.79, "onset_of_direct_absorption_at_10_per_μm_eV": 6.32, "direct_absorption_at_589_nm_per_μm": 0, "efficiency_of_an_ideal_solar_cell_0.5_μm_thick_by_direct_absorption_percent": 0.0}, "ground_state": {"method": "r²SCAN", "program": "our DFT code", "energy_above_hull_meV_per_atom": 0, "magnetic_order_without_4f_moments": "none"}, "notes_on_the_results": {"notes": ["Every transition is moved up by 0.83 eV, which makes the least direct gap 5.19 eV, as in HSE06. That is also its band gap.", "The transition across r²SCAN's least direct gap, at Γ, is forbidden or nearly so: its Kane energy 2|p|²/m is under 0.01 eV. The first transition at that point whose mean Kane energy is 1 eV or more lies 0.83 eV higher.", "Direct absorption that is under 1 per μm, but can still matter in a thick piece, begins at the least direct gap of 5.19 eV.", "Some polarisation reaches 1 per μm at 5.94 eV, and at 6.02 eV all of them do, a spread of 0.08 eV. By axis, it is first reached at 6.02 eV across c and 5.94 eV along c.", "Up to 12 eV, the mean ε₂, smoothed, has peaks of 6.7 at 7.5 eV, 6.7 at 8.5 eV, 4.4 at 10.7 eV and 4.4 at 11.7 eV.", "The onsets share the error of HSE06's gap. In our tests on crystals other than halides to which it gave 4 to 6 eV, HSE06 missed 14 measured band gaps by 0.4 eV on average, nearly always too narrow, and 28 edges of absorption by as much, either way."], "on_the_method": {"known_error": "We have no test with 4f electrons held in the core, and in our tests on 54 other crystals with direct gaps over 1.2 eV, it missed the refractive index measured below the gap by 3% on average."}}, "run_times": {"this_property": ["Our DFT code, HSE06 single point with band energies (7 atoms, 75 k-points, bands at 5 k-points): 31 s on 16 vCPUs (AMD EPYC).", "Our DFT code, r²SCAN single point with independent-particle optics, 2 runs (7 atoms, 243 k-points): 7 s (1 k-point for the optics, 23 empty bands) and 3.0 min (32 empty bands) on 4 vCPUs (AMD EPYC).", "Together these used 21 vCPU-minutes."]}}